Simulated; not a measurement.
{"formula": "Sr3SnN", "space_group": "Pm-3m", "property": "plasma frequency and Fermi velocity", "method": {"name": "r²SCAN+rVV10", "program": "The DFT code and BoltzTraP2 26.3.1", "known_error": "In our tests on 28 metals, its plasma frequencies missed the measured ones by 13% in the median and were mostly too high, most of all in the magnets Fe and FeSn, at 1.7 and 2.6 times the measured."}, "notes": ["BoltzTraP2 interpolated the bands from 70 irreducible k-points. The sums over the Fermi surface are at 300 K, without spin–orbit coupling. The plasma frequency is Drude's, unscreened. All electrons are taken to have one mean free path λ, which isn't calculated. Correlations that make electrons heavier are left out.", "These are the figures of the magnetic order that is given, and can change much with that order."], "caution": "The crystal's structure or ground state is in some doubt; see the notes after the results.", "structure": {"cell": {"a": 5.212}, "sites": [["Sr", "3c", 0, 0.5, 0.5], ["Sn", "1a", 0, 0, 0], ["N", "1b", 0.5, 0.5, 0.5]], "relaxed_in": "r²SCAN+rVV10", "starting_structure": "a calculated one, made by putting other elements into a structure from the Materials Project or the Crystallography Open Database and relaxing it with the learned potential PET-OMat"}, "values": {"plasma_frequency_eV": 2.46, "rms_fermi_velocity_1e5_m_per_s": 2.95, "resistivity_times_mean_free_path_1e-16_ohm_m2": 26.7, "spin_polarisation_of_current_percent": -14}, "ground_state": {"method": "r²SCAN+rVV10", "program": "dft", "energy_above_hull_meV_per_atom": 10, "magnetic_order": "ferromagnetic", "kind_of_order_is_decided_in_this_method": false}, "notes_on_the_results": {"notes": ["The mean plasma frequency is 1.61 eV for the majority spin and 1.85 eV for the minority spin, which add in squares. In these sums the two spins have 0.24 and 0.51 states per eV and atom, with root-mean-square velocities of 3.46 and 2.69 × 10⁵ m/s. With one relaxation time, the current's spin polarisation is 14%, in favour of the minority spin.", "The remaining notes are on the crystal's structure and ground state.", "The magnetic order is undecided, since the lowest states are too close to rank with confidence. DFT often gives a metal weak moments that the real one lacks, so this one's may not be real.", "The moments vanish in a run with spin–orbit coupling, so the magnetic order that is given may exist only without it."]}, "run_times": {"this_property": ["r²SCAN+rVV10 single point with band energies (5 atoms, 686 k-points, bands at 28 k-points, spin-polarised): 16 s on 4 vCPUs (AMD EPYC).", "r²SCAN+rVV10 single point with band energies, 2 runs (5 atoms, 686 k-points, spin-polarised): 8 s (bands at 70 k-points) and 15 s (bands at 320 k-points) on 16 vCPUs (AMD EPYC).", "BoltzTraP2, band interpolation and Boltzmann transport, 2 runs (5 atoms, 12 bands): 6 s (28 irreducible k-points) and 6 s (70 irreducible k-points) on 4 vCPUs (AMD EPYC).", "Together these used 8.0 vCPU-minutes."]}}